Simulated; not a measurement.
{"formula": "KSrAsCl6", "space_group": "P312", "property": "Bader charges", "method": {"name": "r²SCAN+rVV10, with Bader's analysis of the density", "program": "our DFT code", "known_error": "In our tests on over 100 crystals, our DFT code's and VASP's mean charges of an element differed by 0.01 e in the median, and by about 0.3 e at most, in perchlorates, where our DFT code's match a calculation with all the electrons."}, "notes": ["A Bader charge is not an oxidation state: in a salt it's usually smaller, and in an alloy it also counts how the atoms share the space.", "Our own script averages the atoms' charges, and gives any maximum of the density on a bond between two like atoms of a non-metal or metalloid to those atoms.", "The remaining notes are on the crystal's structure and ground state.", "The gap of a halide in r²SCAN+rVV10 is typically 25 to 35% too narrow, by our tests."], "structure": {"cell": {"a": 7.049, "c": 6.383}, "sites": [["K", "1a", 0, 0, 0], ["Sr", "1d", "1/3", "2/3", 0.5], ["As", "1f", "2/3", "1/3", 0.5], ["Cl", "6l", 0.3834, 0.0393, 0.7298]], "relaxed_in": "r²SCAN+rVV10", "starting_structure": "a calculated one from the Alexandria database"}, "values": {"mean_charges_e": {"K": 0.87, "Sr": 1.63, "As": 1.38, "Cl": -0.65}, "mean_basin_volumes_Å3": {"K": 21.9, "Sr": 19.0, "As": 14.0, "Cl": 35.2}}, "ground_state": {"method": "r²SCAN+rVV10", "program": "our DFT code", "energy_above_hull_meV_per_atom": 85, "magnetic_order": "none"}, "notes_on_the_results": {"notes": ["The basins leave out 3% of the cell, where the density is under 0.001 electrons per bohr³."]}, "run_times": {"this_property": ["Our DFT code, r²SCAN+rVV10 single point with Bader charges (9 atoms, 150 k-points): 31 s on 4 vCPUs (Intel Xeon)."]}}